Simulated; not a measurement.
{"formula": "LaY3Sb4", "space_group": "Cmmm", "property": "plasma frequency and Fermi velocity", "method": {"name": "r²SCAN+rVV10", "program": "The DFT code and BoltzTraP2 26.3.1", "known_error": "In our tests on 28 metals, its plasma frequencies missed the measured ones by 13% in the median and were mostly too high, most of all in the magnets Fe and FeSn, at 1.7 and 2.6 times the measured."}, "notes": ["BoltzTraP2 interpolated the bands from 16000 irreducible k-points. The sums over the Fermi surface are at 300 K, without spin–orbit coupling. The plasma frequency is Drude's, unscreened. All electrons are taken to have one mean free path λ, which isn't calculated. Correlations that make electrons heavier are left out."], "values": {"plasma_frequency_eV": 1.76, "rms_fermi_velocity_1e5_m_per_s": 5.85, "resistivity_times_mean_free_path_1e-16_ohm_m2": 96.5, "lowest_plasma_frequency_eV": 1.69, "highest_plasma_frequency_eV": 1.88, "resistivity_times_mean_free_path_along_best_axis_1e-16_ohm_m2": 86.5, "resistivity_times_mean_free_path_along_worst_axis_1e-16_ohm_m2": 103}, "structure": {"cell": {"a": 8.868, "b": 12.544, "c": 4.439}, "sites": [["La", "2a", 0, 0, 0], ["Y", "2b", 0.5, 0, 0], ["Y", "4f", 0.25, 0.25, 0.5], ["Sb", "4h", 0.2591, 0, 0.5], ["Sb", "4i", 0, 0.2544, 0]], "relaxed_in": "r²SCAN+rVV10", "starting_structure": "a calculated one from the Alexandria database"}, "ground_state": {"method": "r²SCAN+rVV10", "program": "dft", "energy_above_hull_meV_per_atom": 12, "magnetic_order": "none"}, "notes_on_the_results": {"notes": ["The plasma frequency is 1.88 eV along b, 1.69 along c and 1.69 along a, with a root mean square of 1.76. On their own k-mesh, these sums have 0.11 states per eV and atom at the Fermi level.", "The resistivity times λ is 86.5 × 10⁻¹⁶ Ω m² along b, 102 along a and 103 along c, with a harmonic mean of 96.5."]}, "run_times": {"this_property": ["r²SCAN+rVV10 single point with band energies, 22 runs (8 atoms, 225 k-points): from 9 s (bands at 65 k-points) to 74 s (bands at 2,286 k-points) on 16 vCPUs (AMD EPYC), summing to 13 min.", "BoltzTraP2, band interpolation and Boltzmann transport, 5 runs (8 atoms, 5 bands): from 3 s (65 irreducible k-points) to 39 s (2,533 irreducible k-points) on 4 vCPUs (AMD EPYC), summing to 56 s.", "BoltzTraP2, band interpolation and Boltzmann transport, 2 runs (8 atoms, 5 bands): 5.5 min (7,456 irreducible k-points) and 18 min (16,000 irreducible k-points) on 32 vCPUs.", "Together these used 16 vCPU-hours."]}}